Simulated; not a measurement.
{"formula": "ScAl7N8", "space_group": "Cm", "property": "point defect", "of": {"defect": "C on N's site", "site": ["N", "4b", 0.0329, 0.2643, 0.1804]}, "method": {"name": "r²SCAN supercell at one k-point, searched from several starting structures in PBEsol, corrected for its size, and set against HSE06's band edges, with the energies of the states that are stable or nearly so from a larger supercell of 128 atoms", "program": "VASP 6.6.1, with our DFT code for the band edges and the permittivity, and pydefect 0.10.1 for the correction", "known_error": "Twenty-four acceptors' levels were 0.26 eV from measured ones on average, and mostly too deep; formation energies were 0.5 eV off for Schottky and Frenkel pairs, nearly all in halides, and a like calculation of neutral oxygen vacancies was 0.8 eV off; those tests had no larger supercell, with which 21 acceptors' error fell from 0.22 to 0.16 eV."}, "notes": ["The remaining notes are on the crystal's structure and ground state.", "The gap in r²SCAN is typically 20 to 30% too narrow, by our tests."], "caution": "Some of these results are doubtful; see the notes after them.", "values": {"host_band_gap_eV": 5.35, "stable_charges": [3, 1, 0, -1], "further_charges_may_be_stable": true, "transition_levels": [{"charges": "+3/+1", "above_valence_band_eV": 0.82, "below_conduction_band_eV": 4.52}, {"charges": "+1/0", "above_valence_band_eV": 0.84, "below_conduction_band_eV": 4.51}, {"charges": "0/-1", "above_valence_band_eV": 2.62, "below_conduction_band_eV": 2.72}], "formation_energy_with_fermi_level_at_valence_band_top_eV": {"+3": -0.62, "+2": 0.25, "+1": 1.03, "0": 1.87, "-1": 4.5}, "formation_energy_with_fermi_level_in_mid_gap_eV": 1.82, "growth_for_these_energies": {"favours_the_defect": "most", "chemical_potentials_from_elements_at_0_K_eV": {"C": 0.0, "N": -2.68}, "in_equilibrium_with": ["the phases into which the crystal would decompose, in its place", "elemental C", "solid AlN from the Materials Project", "solid ScAl₃C₃ from the Materials Project"]}, "unpaired_electrons": {"+3": 0, "+1": 0, "0": 1, "-1": 0}, "capture_of_a_carrier": {"charge_before": 0, "captures": "electron", "zero_phonon_line_eV": 2.72, "relaxation_energy_eV": 0.72, "mean_phonon_energy_meV": 69, "huang_rhys_factor": 10.4, "classical_barrier_to_nonradiative_capture_eV": 1.41, "emission_peak_if_radiative_eV": 2.01, "emission_width_at_300_K_eV": 0.56}}, "structure": {"cell": {"a": 10.037, "b": 6.321, "c": 7.426, "beta": 132.42}, "sites": [["Sc", "2a", 0, 0, 0], ["Al", "2a", 0.0914, 0, 0.6677], ["Al", "2a", 0.5068, 0, 0.0055], ["Al", "2a", 0.5827, 0, 0.6645], ["Al", "4b", 0.2544, 0.253, 0.5017], ["Al", "4b", 0.3413, 0.2476, 0.1728], ["N", "2a", 0.2063, 0, 1.0004], ["N", "2a", 0.2828, 0, 0.6683], ["N", "2a", 0.7004, 0, 0.0034], ["N", "2a", 0.762, 0, 0.6476], ["N", "4b", 0.0329, 0.2643, 0.1804], ["N", "4b", 0.4455, 0.2523, 0.5033]], "relaxed_in": "r²SCAN", "starting_structure": "an ordered model of a disordered alloy, made by putting other elements into a structure from the Materials Project or the Crystallography Open Database and relaxing it with the learned potential PET-OMat"}, "ground_state": {"method": "r²SCAN", "program": "our DFT code", "energy_above_hull_meV_per_atom": 84, "magnetic_order": "none"}, "notes_on_the_results": {"notes": ["Charges from +3 to −1 were calculated, in a supercell of 64 atoms whose images lie 9.8 Å apart. There, at one mean-value k-point, away from Γ, VASP relaxed 110 defect structures with PBEsol, and then, with r²SCAN, the best at each charge that the defect held. A relaxation stops, often at its first step in the second functional, once it is predicted to gain under 4 meV more in the first or 8 meV in the second, and that gain is counted. One that runs out of steps may have up to 50 meV left. The size correction (after Kumagai and Oba) uses a static permittivity of 8.4 to 10.0 by axis. Each of three sites of N had its own search through the charges. The numbers here are for the site N5, on which the defect costs least in r²SCAN, to within 0.05 eV, at a charge of 0. Of the six sites that N has, only three were calculated.", "Aligned by the mean electrostatic potential, HSE06's valence-band top lies 0.64 eV below r²SCAN's, and its conduction-band bottom 0.03 eV above r²SCAN's, whose gap is 4.67 eV with the supercell's settings. Unless it is said below, a deep level stays put while those edges move, so its depth changes by that edge's shift.", "With r²SCAN, VASP also relaxed the states that are stable or nearly so in a larger supercell, of 128 atoms whose images lie 11.9 Å apart, and corrected them likewise. That changed their energies by +0.14 eV at +3, +0.05 eV at +2, 0.00 eV at +1, +0.01 eV at 0 and +0.03 eV at −1. The results include those changes, while the structures, the relaxation that follows a capture and any other state's energy are the first cell's. Counting from the valence-band top, the first cell alone gave (+3/0) at 0.87 eV; (0/−1) at 2.61 eV.", "The level (+3/+1) takes more than one electron at once, but there the charge +2 lies 0.04 eV higher, so near that a negative U isn't shown.", "At a charge of −1, it has 3 Al at 1.89 to 1.91 Å and 1 Sc at 2.02 Å, where N had 3 Al at 1.88 Å and 1 Sc at 2.02 Å. At a charge of 0, with one unpaired electron and 79% of the atoms' spin on one C and one Sc, it has 3 Al at 1.93 to 1.96 Å and 1 Sc at 2.07 Å, where N had 3 Al at 1.88 Å and 1 Sc at 2.02 Å. At a charge of +1, it has 1 N at 1.85 Å and 3 Al at 1.89 to 2.05 Å, where N had 3 Al at 1.88 Å and 1 Sc at 2.02 Å, and lies 0.6 Å off the site. At a charge of +3, it has 2 N at 1.54 Å, where N had 3 Al at 1.88 Å and 1 Sc at 2.02 Å, and lies 1.5 Å off the site.", "These energies put the crystal 84 meV per atom above its competing phases of other formulas, so it is taken as level with them, which narrows the chemical potentials' range or fixes them.", "At a charge of 0 the defect can capture an electron from the conduction-band bottom, which frees 2.72 eV. The atoms then move, by 1.6 amu^½ Å in mass-weighted distance, and give 0.72 eV to phonons, so the emission peaks at 2.01 eV. Of that relaxation, 0.23 eV is the correction for the cell's size, mostly for the ions' polarisation beyond it. The motion and its forces are only those within the cell. By the forces that set off that motion, the phonons' mean energy is 69 meV, and so the Huang–Rhys factor is 10. That makes the band 0.52 eV wide at half its height in the cold, and 0.56 eV at 300 K. The two states' parabolas cross 1.4 eV up, which is the classical barrier to capture without light. Any error in HSE06's gap passes into these energies. Stiff modes rule the phonons' mean energy, so the Huang–Rhys factor is a lower bound. In our tests in GaN, this method's emission peaks were 0.15 to 0.9 eV too low.", "The levels on the other sites are only for information, and are from r²SCAN's energies in the first supercell, counted from HSE06's valence-band top. On N3 it costs 0.72 eV less in mid-gap, and has (+3/+1) at 0.61 eV; (+1/0) at 1.04 eV; (0/−1) at 1.77 eV. On N4 it costs 0.06 eV more in mid-gap, and has (+3/0) at 0.88 eV; (0/−1) at 2.66 eV.", "N₂ is taken as no richer than at 1000 K and 1 bar, and all else is at 0 K. With the Fermi level less than 0.21 eV above the valence-band top, or less than 0.85 eV below the conduction-band bottom, its energy is below zero, so it would form until it had pushed the Fermi level back. No growth is in equilibrium with so unstable a crystal. Its own atoms' chemical potentials are on average 0.08 eV higher than those that are used, and one element's may be several times that, which would shift the formation energies, but not the levels.", "The size correction reaches 2.0 eV in the first supercell, so the energy at a charge of +3 is less sure. Only the nearest neighbours are listed, so longer bonds may be left out. An element's sites are numbered in the order in which the structure lists them. HSE06 often makes so wide a gap too narrow, by a few tenths of an eV or, in the widest, by over 2 eV, so levels may lie further from one edge or both than is given, and one just inside the true gap may be missed. The edges' error also passes into the formation energies of charged states, and of those with a shallow or localised carrier."]}, "run_times": {"this_property": ["Our DFT code, r²SCAN single point (16 atoms, 63 k-points): 8 s on 4 vCPUs (AMD EPYC).", "Our DFT code, HSE06 single point with band energies (16 atoms, 32 k-points, bands at 3 k-points): 47 s on 16 vCPUs (AMD EPYC).", "Our DFT code, r²SCAN single point with band energies (16 atoms, 108 k-points, bands at 4 k-points): 12 s on 4 vCPUs (AMD EPYC).", "Our DFT code, r²SCAN DFPT Γ-point phonons, permittivity and Born charges with their ground state (16 atoms, 63 k-points, 63-point k-mesh for the density and further k-points of its own for the field's response): 95 s on 16 vCPUs (Intel Xeon).", "pydefect, finite-size charge corrections, 118 runs: 1 to 3 s each on 4 vCPUs, summing to 4.3 min.", "Its runs, timed or not, include those on the perfect crystal, and any on an element, but not those behind its hull of competing phases."]}}